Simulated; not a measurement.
{"formula": "Ca2LaAu3", "space_group": "P4/mmm", "property": "plasma frequency and Fermi velocity", "method": {"name": "r²SCAN", "program": "The DFT code and BoltzTraP2 26.3.1", "known_error": "In our tests on 28 metals, its plasma frequencies missed the measured ones by 13% in the median and were mostly too high, most of all in the magnets Fe and FeSn, at 1.7 and 2.6 times the measured."}, "notes": ["BoltzTraP2 interpolated the bands from 860 irreducible k-points. The sums over the Fermi surface are at 300 K, without spin–orbit coupling. The plasma frequency is Drude's, unscreened. All electrons are taken to have one mean free path λ, which isn't calculated. Correlations that make electrons heavier are left out."], "caution": "The crystal's structure or ground state is in some doubt; see the notes after the results.", "structure": {"cell": {"a": 3.667, "c": 11.009}, "sites": [["Ca", "2g", 0, 0, 0.3391], ["La", "1a", 0, 0, 0], ["Au", "1d", 0.5, 0.5, 0.5], ["Au", "2h", 0.5, 0.5, 0.1711]], "relaxed_in": "r²SCAN", "starting_structure": "a calculated one from the Alexandria database"}, "values": {"plasma_frequency_eV": 5.02, "rms_fermi_velocity_1e5_m_per_s": 6.25, "resistivity_times_mean_free_path_1e-16_ohm_m2": 13.0, "lowest_plasma_frequency_eV": 4.52, "highest_plasma_frequency_eV": 5.26, "resistivity_times_mean_free_path_along_best_axis_1e-16_ohm_m2": 11.7, "resistivity_times_mean_free_path_along_worst_axis_1e-16_ohm_m2": 16.7}, "ground_state": {"method": "r²SCAN", "program": "dft", "energy_above_hull_meV_per_atom": 45, "magnetic_order": "none"}, "notes_on_the_results": {"notes": ["The plasma frequency is 5.26 eV in the ab plane and 4.52 along c, with a root mean square of 5.02. On their own k-mesh, these sums have 0.61 states per eV and atom at the Fermi level.", "The resistivity times λ is 11.7 × 10⁻¹⁶ Ω m² in the ab plane and 16.7 along c, with a harmonic mean of 13.0.", "The remaining notes are on the crystal's structure and ground state.", "Another structure of this formula, one from Alexandria in space group Cmmm, lies 7 meV per atom below the crystal."]}, "run_times": {"this_property": ["r²SCAN single point with band energies, 2 runs (6 atoms, 288 k-points): 21 s (bands at 60 k-points) and 33 s (bands at 140 k-points) on 4 vCPUs (Intel Xeon).", "r²SCAN single point with band energies, 5 runs (6 atoms, 288 k-points): from 8 s (bands at 320 k-points) to 13 s (bands at 355 k-points) on 16 vCPUs, summing to 46 s.", "BoltzTraP2, band interpolation and Boltzmann transport, 4 runs (6 atoms, 7 bands): from 10 s (60 irreducible k-points) to 15 s (860 irreducible k-points) on 4 vCPUs (AMD EPYC), summing to 47 s.", "Together these used 19 vCPU-minutes."]}}